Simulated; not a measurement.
{"formula": "CaFe3Si2O8(OH)", "space_group": "Pnma", "property": "magnetic ground state among collinear orders", "method": {"name": "r²SCAN+U (U = 2.5 eV on Fe)", "program": "dft", "known_error": "On oxides and halides with a U in our tests, it told rightly whether a magnet has a net moment or is an antiferromagnet in 158 of 184, missed measured ordered moments by 0.3 μB on average, and gave an order to 10 of 11 that really have none. Its competing phases and elements may have used any of our builds. Put on one zero, their energies agreed within 0.13 meV per atom in nine of ten, but about one magnetic run in fifty ended in another state."}, "notes": ["The moments are spins alone, and a site's is that within a sphere whose radius is about 0.4 of its atom's shortest bond.", "A label such as Fe1 counts that element's sites, in the structure's order.", "In our tests on oxides, the gap in r²SCAN with a U missed measured ones by 0.5 eV on average, and was about as often too wide as too narrow."], "caution": "Some of these results are doubtful; see the notes after them.", "structure": {"cell": {"a": 13.127, "b": 5.816, "c": 8.805}, "sites": [["Ca", "4c", 0.1875, 0.25, 0.1305], ["Fe", "4c", 0.4433, 0.25, 0.2582], ["Fe", "8d", 0.1107, 0.5165, 0.4483], ["H", "4c", 0.2704, 0.25, 0.432], ["Si", "4c", 0.1772, 0.25, 0.7716], ["Si", "4c", 0.459, 0.25, 0.6294], ["O", "4c", 0.0835, 0.25, 0.8983], ["O", "4c", 0.2009, 0.25, 0.3908], ["O", "4c", 0.2742, 0.25, 0.8896], ["O", "4c", 0.3992, 0.25, 0.4713], ["O", "4c", 0.4923, 0.25, 0.0307], ["O", "8d", 0.0656, 0.5173, 0.2267], ["O", "8d", 0.1698, 0.0166, 0.6693]], "relaxed_in": "r²SCAN+U (U = 2.5 eV on Fe)", "starting_structure": "a calculated one from the Materials Project"}, "values": {"magnetic_order": "antiferromagnetic", "kind_of_order_is_decided_in_this_method": true, "net_moment_μB_per_formula_unit": 0.0, "site_moments_μB": {"Fe1": [3.37, -3.37], "Fe2": [3.76, -3.76], "O2": [0.06, -0.06], "O3": [0.1, -0.1], "O4": [0.04, -0.04], "O6": [0.08, -0.08]}, "list_of_orders": [{"order": "the ground state's order (spins opposed in all of the Fe2–Fe2 pairs at 3.04 Å, all of the Fe1–Fe2 pairs at 3.14 Å, all of the Fe2–Fe2 pairs at 4.21 Å, none of the Fe1–Fe2 pairs at 4.91 Å and none of the Fe1–Fe1 pairs at 6.56 Å)", "energy_meV_per_magnetic_atom": -22}, {"order": "spins opposed in all of the Fe2–Fe2 pairs at 3.04 Å, all of the Fe1–Fe2 pairs at 3.14 Å, all of the Fe2–Fe2 pairs at 4.21 Å, all of the Fe1–Fe2 pairs at 4.91 Å and all of the Fe1–Fe1 pairs at 6.56 Å", "energy_meV_per_magnetic_atom": -20}, {"order": "spins opposed in all of the Fe2–Fe2 pairs at 3.04 Å, half of the Fe1–Fe2 pairs at 3.14 Å, all of the Fe2–Fe2 pairs at 4.21 Å, half of the Fe1–Fe2 pairs at 4.91 Å and all of the Fe1–Fe1 pairs at 6.56 Å", "energy_meV_per_magnetic_atom": -20}, {"order": "parallel spins", "energy_meV_per_magnetic_atom": 0}]}, "ground_state": {"method": "r²SCAN+U", "program": "dft", "energy_above_hull_meV_per_atom": 0}, "notes_on_the_results": {"notes": ["By their coarse meshes of k-points, the list's energies can be several meV off.", "The lowest calculated mixture of competing phases rests on the fitted energy of Fe, with which that metal's compounds are usually off by 0.1 eV for each of its atoms, and seldom by over 0.3. Alloys and other metal-rich compounds of Fe are left out in r²SCAN+U, and one of them might lower the mixture.", "Spins are parallel out to 2.72 Å, and opposed in all of the Fe2–Fe2 pairs at 3.05 Å and in none at 3.10 Å. The spins form (001) layers 0.9 to 1.7 Å apart, three up and three down. The pairs that O bridges at over 140° are Fe–O–Fe at 4.21 Å (164°), all opposed.", "This is the lowest state found from 60 collinear starts. The list's distances and energies, per Fe, are from rougher runs with fewer k-points, on the structure relaxed from parallel spins. With the two compared states relaxed and with the full k-points, this state lies 23 meV per Fe below parallel spins. The list leaves out further states, from −20 up.", "The electrons with a U may settle in several states, and this is the lowest that a search found in this cell."]}}